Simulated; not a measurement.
{"reaction": "[Ni(H₂O)₆]²⁺ + CH₃O₃S⁻ ⇌ [Ni(CH₃O₃S)(H₂O)₅]⁺ + H₂O", "what": "Binding of CH₃O₃S⁻, to give Ni(II) with 1 × methanesulfonate, at a net charge of +1", "ligand": {"name": "methanesulfonate", "as_a_neutral_molecule": "CH₄O₃S", "SMILES_without_its_movable_protons,_and_with_its_donors_numbered": "[O-:1]S(C)(=[O:2])=[O:3]"}, "about": "An equilibrium in water at 25 °C and infinite dilution, of the sort that decides what wet etches, cleans and polishes dissolve and keep in solution. A complex here has one central atom, and is given in its lowest form found, with whatever number of bound waters that has. Ions and ligands are crossed to fill series, so many of these species would really precipitate, polymerise or react further, or form too slowly to be seen, and none of that is considered.", "series": ["Binding of CH₃O₃S⁻, to give M(II) with 1 × methanesulfonate, at a net charge of +1", "Binding of L, with a charge of −1, to give Ni(II) with 1 × L, at a net charge of +1", "Binding of CH₃O₃S⁻, to give Ni(II) with n × methanesulfonate, at a net charge of +2 − n"], "method": {"solvent": "There are two models of the water, both inside a continuum. The fuller one gives each solute 12 explicit outer waters, beyond any that are bound to its centre. The other has no outer waters. The continuum has no hydrogen bonds, and hydrates small or highly charged ions too weakly, so without outer waters a reaction that neutralises charge is often too favourable by many powers of ten.", "structures": "The learned potential OrbMol-v2, with a cheap continuum and corrections from DFT, searched the number of bound waters, the donors, the protons' places, the shape and the conformation. The lowest forms were then relaxed in B3LYP-D4 by PySCF, in C-PCM water with SMD's radii, with def2-SVP on H to F, def2-TZVP on heavier atoms (less the main groups' f functions), and diffuse functions on N, chalcogens and halogens. They were ranked by their free energy in ωB97M-V, the main method, less 8 kJ/mol for each bound water, which is our estimate of its gain from outer waters. The lowest was given outer waters, as were any close second and any likely form with one or two more bound waters, which may last only among outer ones. The lowest of those was then taken, by that method and the potential's vibrations, or by DFT's own where those were in doubt. It's used in every method. The model with no outer waters uses the form from which that cluster was begun, which needn't be its own lowest. Except under its clusters, a species is described below as it is with no outer waters.", "outer_waters": "The learned potential searched about 250 arrangements of the outer waters on that form, and B3LYP-D4 relaxed the whole of the likeliest cluster in which the solute keeps its protons and ligands. Its vibrations are from one-sided differences of DFT's forces, less the potential's estimate of their anharmonic error. A solute X has the chemical potential of X(H₂O)₁₂, less that of (H₂O)₁₂ at a twelfth of the liquid's concentration. One minimum so stands for the liquid's many arrangements. Bound waters may come off as it relaxes, which leaves more than 12 outer ones, and those further ones are subtracted at water's own chemical potential. The solute's conformation isn't searched again among the waters, so it may keep an inner hydrogen bond that they would really open. A free ligand, or an ion with only water's ligands, usually has the mean of two or three independent searches. Any CCSD(T) value with outer waters is ωB97M-V's, plus what CCSD(T) changes in the reaction without them, in which each proton is for this counted as H₃O⁺ less H₂O. There is none if a species has another form among the waters.", "free_energies": "All methods share the terms for nuclear motion: a rigid rotor with B3LYP-D4's unscaled harmonic vibrations, from differences of its forces, with Grimme's free-rotor entropy for modes under about 100 cm⁻¹. Small imaginary wavenumbers, which waters' nearly free turns often give, count as real. The terms include the spin's multiplicity and the symmetry number, which for a complex and its clusters is that of its donors on the nearest ideal polyhedron, halved if it's chiral and its ligand isn't. A linear complex has the whole molecule's, if that is larger. Other forms, conformers and orbital degeneracy aren't counted. Solutes are at 1 mol/L, and water is the pure liquid.", "energies": "Final energies are single points by PySCF, in the def2-TZVPD basis with density fitting, in SMD's continuum of water at 25 °C, with SMD18's radii for Br and I and at least 2 Å for each metal. Elements past Kr have def2's scalar-relativistic core potentials, and there is no other relativity, no spin–orbit coupling and no counterpoise correction. The second continuum is C-PCM, with 1.2 times the van der Waals radii (1.32 Å for H, and at least 2.4 Å for metals) and no surface tensions. The values in a vacuum are on the same structures. There most ions with two or more negative charges don't bind their last electrons, which only the basis holds in. Open shells are unrestricted. Several fillings of the centre's open shell were tried where its levels lie close. ", "water": "With outer waters, a water molecule's chemical potential is the step from (H₂O)₁₂ to (H₂O)₁₃, by the means of about 16 searches of each. Without them, it's that of one molecule in the continuum, at 55.34 mol/L.", "properties": "Charges, spins and Wiberg's bond orders are of ωB97M-V's orbitals in SMD, in intrinsic atomic orbitals that are built on the free atoms' Hartree–Fock orbitals. The frontier levels are that calculation's too, where the lowest empty one is often a diffuse state, and the dipole is about the centre of mass.", "tests": "Of 464 species that were searched again with twice the starts, 13 came out over 14 kJ/mol lower with outer waters, which is 2.5 powers of ten in a constant, and 13 as much higher. The largest fall was 25 kJ/mol. Of 925 searches of outer waters on ions that had several, 1 ended over 25 kJ/mol above their middle one, or the lower of two. Such a stray is left out, but wouldn't be noticed in a complex with a ligand, which nearly always has only one. In 189 reactions with no outer waters, ωB97M-V/def2-QZVPPD was 2.9 kJ/mol from the main method on average (4.2% of their free energies' mean size). In 189 reactions with no outer waters, ωB97M-V by Psi4 was 0.9 kJ/mol from the main method on average (1.3% of their free energies' mean size).", "runs": "The runs below include those on rival forms, whose warnings needn't apply to the forms that are used."}, "results": [{"model": "with 12 outer waters", "equation": "[Ni(H₂O)₆]²⁺ + CH₃O₃S⁻ ⇌ [Ni(CH₃O₃S)(H₂O)₅]⁺ + H₂O", "known_error": "Against 553 binding constants that were measured, or follow from measured constants, ωB97M-V's values with 12 outer waters were 2.5 powers of ten off on average (50% of their mean size), with a mean error of +1.8. The other methods' average misses were: PBE0-D3(BJ) 3.3, r²SCAN-D4 2.9, CCSD(T) 2.5 (on 131). Between like-charged cases that differ only in the ion or the ligand, the 2741 changes were off by 67% of their measured mean size, and 92% of the 1754 of a power of ten or more had the right sign. Within one oxidation state, the 2708 changes were off by 67% of their measured mean size, and 92% of the 1736 of a power of ten or more had the right sign. The check of ωB97M-V, whose marks were 2 powers of ten, 50% and 85%, was missed. For the 270 with a ligand that we class, like this one, as binding by one donor, the mean error was +0.3, with a standard deviation of 1.9. For the 137 with this case's charges, the mean error was +1.3, with a standard deviation of 2.0. For the 43 with this ion, the mean error was +3.4, with a standard deviation of 2.5. Too few have this ligand to give an error for those.", "scatter": "Independent searches of one solute's outer waters scatter by about 6 kJ/mol, which here is a standard deviation of about 1.3 in the value.", "log₁₀ K of binding": {"ωB97M-V": 3.0, "PBE0-D3(BJ)": 3.7, "r²SCAN-D4": 3.3}, "agreement": "The 3 methods agree in sign, and span 0.7, or 23% of ωB97M-V's value. They share the structures and the model of the water, whose errors aren't in that spread."}, {"model": "with no outer waters", "equation": "[Ni(H₂O)₆]²⁺ + CH₃O₃S⁻ ⇌ [Ni(CH₃O₃S)(H₂O)₅]⁺ + H₂O", "known_error": "Against 553 binding constants that were measured, or follow from measured constants, ωB97M-V's values with no outer waters were 9.3 powers of ten off on average (185% of their mean size), with a mean error of +9.3. The other methods' average misses were: PBE0-D3(BJ) 10.0, r²SCAN-D4 10.1, LC-ωPBE-D3(BJ) 10.4, CCSD(T) 9.1 (on 188). Between like-charged cases that differ only in the ion or the ligand, the 2741 changes were off by 121% of their measured mean size, and 93% of the 1754 of a power of ten or more had the right sign. Within one oxidation state, the 2708 changes were off by 120% of their measured mean size, and 93% of the 1736 of a power of ten or more had the right sign. The check of ωB97M-V, whose marks were 2 powers of ten, 50% and 85%, was missed. For the 270 with a ligand that we class, like this one, as binding by one donor, the mean error was +6.9, with a standard deviation of 5.1. For the 137 with this case's charges, the mean error was +7.7, with a standard deviation of 4.2. For the 43 with this ion, the mean error was +9.3, with a standard deviation of 5.4. Too few have this ligand to give an error for those.", "log₁₀ K of binding": {"ωB97M-V": 3.1, "PBE0-D3(BJ)": 3.4, "r²SCAN-D4": 3.7, "LC-ωPBE-D3(BJ)": 3.1}, "agreement": "The 4 methods agree in sign, and span 0.6, or 19% of ωB97M-V's value. They share the structures and the model of the water, whose errors aren't in that spread.", "in_another_continuum": {"ωB97M-V in C-PCM": 7.4}}], "free_energy's_parts_kJ_per_mol": {"ωB97M-V energy in a vacuum": -863.9, "ωB97M-V SMD solvation": 828.3, "B3LYP-D4 nuclear motion, with spin and symmetry": 17.7, "total with no outer waters": -17.9, "ωB97M-V change to the model with outer waters": 0.8, "total with 12 outer waters": -17.1}, "species": [{"species": "[Ni(H₂O)₆]²⁺", "spin": "triplet", "spins_tried": ["triplet"], "ωB97M-V_⟨S²⟩": 2.003, "coordination_number": 6, "shape": "octahedral", "bonds_to_the_centre": [{"donor": "H₂O", "B3LYP-D4_lengths_Å": [2.083, 2.084, 2.085, 2.086, 2.086, 2.088], "ωB97M-V_bond_orders": [0.17, 0.17, 0.17, 0.17, 0.17, 0.16]}], "ωB97M-V_charges_e": {"Ni": 1.42, "H₂O, on average": 0.1}, "ωB97M-V_spin_on_the_centre": 1.78, "most_positive_proton": {"on": "O", "ωB97M-V_charge_e": 0.436, "B3LYP-D4_bond_length_Å": 0.972}, "ωB97M-V_levels_eV": {"highest filled": -11.33, "lowest empty": 0.349}, "ωB97M-V_dipole_D": 3.65, "ωB97M-V_SMD_solvation_energy_kJ_per_mol": -916.6, "B3LYP-D4_zero_point_energy_kJ_per_mol": 390.5, "B3LYP-D4_symmetric_stretch_of_the_bonds_to_the_centre_cm⁻¹": 361, "symmetry_number": 24, "searched": {"relaxations by the learned potential": 264, "constitutions ranked by DFT": 7, "forms that DFT began to relax": 5}, "its_clusters_with_outer_waters": [{"hydrogen_bonds_given_to_the_outer_waters": 12, "hydrogen_bonds_taken_from_them": 6, "ωB97M-V_charge_on_them_e": 0.51, "B3LYP-D4_bonds_to_the_centre_Å": {"H₂O": [2.1, 2.103, 2.104, 2.112, 2.113, 2.114]}, "ωB97M-V_chemical_potential_less_that_with_no_outer_waters_kJ_per_mol": -19.2}, {"hydrogen_bonds_given_to_the_outer_waters": 12, "hydrogen_bonds_taken_from_them": 5, "ωB97M-V_charge_on_them_e": 0.55, "B3LYP-D4_bonds_to_the_centre_Å": {"H₂O": [2.098, 2.099, 2.101, 2.102, 2.119, 2.124]}, "ωB97M-V_chemical_potential_less_that_with_no_outer_waters_kJ_per_mol": -19.9}, {"hydrogen_bonds_given_to_the_outer_waters": 12, "hydrogen_bonds_taken_from_them": 5, "ωB97M-V_charge_on_them_e": 0.56, "B3LYP-D4_bonds_to_the_centre_Å": {"H₂O": [2.079, 2.094, 2.108, 2.108, 2.121, 2.14]}, "ωB97M-V_chemical_potential_less_that_with_no_outer_waters_kJ_per_mol": -19.3}]}, {"species": "CH₃O₃S⁻", "spin": "singlet", "ωB97M-V_most_negative_donor's_charge_e": -1.08, "ωB97M-V_levels_eV": {"highest filled": -9.793, "lowest empty": 1.113}, "ωB97M-V_dipole_D": 5.96, "ωB97M-V_SMD_solvation_energy_kJ_per_mol": -288.1, "B3LYP-D4_zero_point_energy_kJ_per_mol": 131.2, "symmetry_number": 3, "searched": {"relaxations by the learned potential": 132, "constitutions ranked by DFT": 1, "forms that DFT began to relax": 1}, "its_clusters_with_outer_waters": [{"hydrogen_bonds_given_to_the_outer_waters": 0, "hydrogen_bonds_taken_from_them": 5, "ωB97M-V_charge_on_them_e": -0.29, "ωB97M-V_chemical_potential_less_that_with_no_outer_waters_kJ_per_mol": 7.9}, {"hydrogen_bonds_given_to_the_outer_waters": 0, "hydrogen_bonds_taken_from_them": 7, "ωB97M-V_charge_on_them_e": -0.35, "ωB97M-V_chemical_potential_less_that_with_no_outer_waters_kJ_per_mol": 8.9}, {"hydrogen_bonds_given_to_the_outer_waters": 0, "hydrogen_bonds_taken_from_them": 5, "ωB97M-V_charge_on_them_e": -0.28, "ωB97M-V_chemical_potential_less_that_with_no_outer_waters_kJ_per_mol": 6.8}]}, {"species": "[Ni(CH₃O₃S)(H₂O)₅]⁺", "spin": "triplet", "spins_tried": ["triplet"], "ωB97M-V_⟨S²⟩": 2.003, "coordination_number": 6, "shape": "octahedral", "opposite_each_other": ["H₂O and H₂O", "H₂O and H₂O", "H₂O and sulfuryl O of CH₃O₃S"], "bonds_to_the_centre": [{"donor": "sulfuryl O of CH₃O₃S", "B3LYP-D4_lengths_Å": [2.088], "ωB97M-V_bond_orders": [0.17]}, {"donor": "H₂O", "B3LYP-D4_lengths_Å": [2.084, 2.086, 2.089, 2.09, 2.092], "ωB97M-V_bond_orders": [0.16, 0.16, 0.16, 0.17, 0.17]}], "ωB97M-V_charges_e": {"Ni": 1.4, "CH₃O₃S": -0.77, "H₂O, on average": 0.07}, "ωB97M-V_spin_on_the_centre": 1.78, "most_positive_proton": {"on": "O", "ωB97M-V_charge_e": 0.436, "B3LYP-D4_bond_length_Å": 0.971}, "ωB97M-V_levels_eV": {"highest filled": -10.552, "lowest empty": 0.481}, "ωB97M-V_dipole_D": 12.3, "ωB97M-V_SMD_solvation_energy_kJ_per_mol": -345.6, "B3LYP-D4_zero_point_energy_kJ_per_mol": 463.6, "symmetry_number": 4, "searched": {"relaxations by the learned potential": 176, "constitutions ranked by DFT": 11, "forms that DFT began to relax": 9}, "other_forms": [{"form": "[Ni(CH₃O₃S)(H₂O)₄]⁺", "spin": "triplet", "shape": "octahedral", "donors": {"sulfuryl O of CH₃O₃S": 2, "H₂O": 4}, "free_energy_above_it_with_no_outer_waters_kJ_per_mol": {"ωB97M-V": 20.3, "PBE0-D3(BJ)": 22.9, "r²SCAN-D4": 23.1, "LC-ωPBE-D3(BJ)": 19.5}}], "B3LYP-D4_harmonic_wavenumbers_cm⁻¹": "30 38 64 80 91 115 116 130 135 136 148 162 170 180 190 211 222 272 306 312 324 342 349 355 356 396 452 468 469 500 510 551 573 587 597 600 611 750 784 830 971 972 1018 1099 1157 1338 1400 1401 1578 1580 1583 1593 1596 3058 3177 3182 3494 3502 3746 3748 3749 3791 3793 3819 3821 3822", "B3LYP-D4_atoms_Å": "Ni 0.000 0.000 0.000; O 0.279 -0.034 2.069; S -0.530 -0.897 2.979; C 0.049 -0.542 4.608; O -1.952 -0.539 2.911; O -0.285 -2.319 2.707; H -0.527 -1.159 5.310; H 1.117 -0.792 4.658; H -0.113 0.526 4.806; O 2.059 -0.168 -0.311; O -0.256 0.147 -2.063; O -0.111 -2.086 -0.067; O 0.170 2.077 0.079; O -2.076 0.140 0.219; H 2.408 -1.038 -0.058; H 2.582 0.475 0.196; H 0.435 -0.308 -2.574; H -1.096 -0.220 -2.384; H -0.894 -2.418 -0.534; H -0.176 -2.441 0.848; H 0.574 2.397 0.902; H 0.701 2.462 -0.638; H -2.298 -0.017 1.164; H -2.406 1.030 0.015", "its_clusters_with_outer_waters": [{"hydrogen_bonds_given_to_the_outer_waters": 9, "hydrogen_bonds_taken_from_them": 6, "ωB97M-V_charge_on_them_e": 0.34, "B3LYP-D4_bonds_to_the_centre_Å": {"sulfuryl O of CH₃O₃S": [2.108], "H₂O": [2.074, 2.1, 2.101, 2.103, 2.104]}, "ωB97M-V_chemical_potential_less_that_with_no_outer_waters_kJ_per_mol": -19.8}], "the_first_cluster's_B3LYP-D4_atoms_Å": "Ni 0.000 0.000 0.000; O 0.186 0.088 2.098; S -0.242 -0.736 3.248; C 1.237 -1.271 4.053; O -1.014 0.052 4.210; O -0.947 -1.956 2.807; H 0.953 -1.899 4.907; H 1.834 -1.842 3.330; H 1.785 -0.382 4.389; O 2.082 -0.267 -0.066; O -0.072 -0.086 -2.100; O -0.307 -2.073 0.125; O 0.214 2.062 -0.048; O -2.072 0.343 0.117; H 2.284 -1.216 -0.272; H 2.544 0.268 -0.762; H 0.483 -0.798 -2.516; H -0.997 -0.220 -2.415; H -1.098 -2.374 -0.403; H -0.543 -2.258 1.061; H 0.754 2.451 0.686; H 0.574 2.398 -0.894; H -2.573 -0.364 0.592; H -2.281 1.190 0.602; O 3.829 -0.652 -3.903; H 3.847 -0.219 -4.770; H 3.754 0.082 -3.246; O -2.699 2.569 1.480; H -2.026 2.710 2.196; H -2.640 3.358 0.920; O 3.294 0.881 2.155; H 2.902 0.395 1.391; H 4.198 1.097 1.880; O 1.024 2.339 -2.681; H 0.736 2.848 -3.452; H 0.541 1.478 -2.702; O -0.867 2.814 3.492; H 0.015 2.880 3.062; H -0.907 1.896 3.830; O -3.350 -1.717 1.409; H -4.155 -1.551 1.921; H -2.635 -1.876 2.063; O 1.569 2.975 2.109; H 2.265 2.272 2.200; H 2.042 3.819 2.070; O 3.360 1.216 -1.958; H 4.038 1.826 -1.630; H 2.617 1.777 -2.293; O -2.603 -2.805 -1.085; H -3.075 -2.560 -0.262; H -2.775 -2.052 -1.689; O -2.749 -0.339 -2.424; H -3.353 0.163 -2.992; H -2.741 0.109 -1.546; O 1.547 -1.938 -3.233; H 1.197 -2.474 -3.960; H 2.364 -1.492 -3.584; O 2.192 -2.913 -0.717; H 2.045 -2.722 -1.671; H 1.283 -2.869 -0.350"}], "run_times": ["a search by a learned potential (OrbMol-v2, with a cheap continuum), with single points by B3LYP-D4 in C-PCM water in PySCF, 3 runs (3 to 19 atoms): 18 to 114 s each on 8 vCPUs (AMD EPYC, Intel Xeon).", "relaxation of the likeliest forms by B3LYP-D4 in C-PCM water, in PySCF (19 atoms): 481 s on 8 vCPUs (AMD EPYC).", "a search by a learned potential (OrbMol-v2, with a cheap continuum), with single points and forces by B3LYP-D4 in C-PCM water in PySCF, 2 runs (19 to 24 atoms): 189 to 737 s each on 8 vCPUs (AMD EPYC).", "relaxation of the likeliest forms by B3LYP-D4 in C-PCM water, in PySCF, 2 runs (3 to 8 atoms): 17 to 27 s each on 4 vCPUs (AMD EPYC, Intel Xeon).", "vibrations by B3LYP-D4 in C-PCM water, in PySCF, 2 runs (3 to 8 atoms): 5 to 76 s each on 4 vCPUs (AMD EPYC, Intel Xeon).", "def2-TZVPD single points in PySCF, in four functionals in SMD water, and in ωB97M-V also in C-PCM and a vacuum, 10 runs (3 to 24 atoms): 11 to 1,620 s each on 4 vCPUs (AMD EPYC, Intel Xeon).", "vibrations by B3LYP-D4 in C-PCM water, in PySCF, 3 runs (19 to 24 atoms): 258 to 895 s each on 16 vCPUs (AMD EPYC, Intel Xeon).", "a search of outer waters by a learned potential (OrbMol-v2, with a cheap continuum), 7 runs (44 to 60 atoms): 633 to 1,250 s each on 32 vCPUs (AMD EPYC, Intel Xeon).", "relaxation with outer waters by B3LYP-D4 in C-PCM water, in PySCF, 6 runs (44 to 55 atoms): 494 to 1,260 s each on 16 vCPUs (AMD EPYC, Intel Xeon).", "vibrations with outer waters by B3LYP-D4 in C-PCM water, in PySCF, 17 runs (44 to 60 atoms): 1,268 to 3,266 s each on 32 vCPUs (AMD EPYC, Intel Xeon).", "def2-TZVPD single points in PySCF, in three functionals in SMD water, 6 runs (44 to 55 atoms): 560 to 1,486 s each on 16 vCPUs (AMD EPYC, Intel Xeon).", "relaxation of the likeliest forms by B3LYP-D4 in C-PCM water, in PySCF (24 atoms): 817 s on 16 vCPUs (Intel Xeon).", "relaxation with outer waters by B3LYP-D4 in C-PCM water, in PySCF (60 atoms): 1,151 s on 32 vCPUs (Intel Xeon).", "def2-TZVPD single points in PySCF, in three functionals in SMD water (60 atoms): 1,267 s on 32 vCPUs (AMD EPYC)."]}